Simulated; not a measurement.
{"formula": "Cu2B2SeS3", "space_group": "C2", "property": "point defect", "of": {"defect": "N on Se's site"}, "method": {"name": "r²SCAN supercell at one k-point, searched from several starting structures in PBEsol, corrected for its size, and set against HSE06's band edges", "program": "VASP 6.6.1, with our DFT code for the band edges and the permittivity, and pydefect 0.10.1 for the correction", "known_error": "Twenty-four acceptors' levels were 0.26 eV from measured ones on average, and mostly too deep; formation energies were 0.5 eV off for Schottky and Frenkel pairs, nearly all in halides, and a like calculation of neutral oxygen vacancies was 0.8 eV off."}, "notes": ["Charges from +1 to −1 were calculated, in a supercell of 64 atoms whose images lie 10.2 Å apart. There, at one mean-value k-point, away from Γ, VASP relaxed eight defect structures with PBEsol, and then, with r²SCAN, the best at each charge that the defect held. A relaxation stops, often at its first step in the second functional, once it is predicted to gain under 4 meV more in the first or 8 meV in the second, and that gain is counted. One that runs out of steps may have up to 50 meV left. The size correction (after Kumagai and Oba) uses a static permittivity of 9.2 to 9.5 by axis.", "N₂ is taken as no richer than at 1000 K and 1 bar, and all else is at 0 K.", "The remaining notes are on the crystal's structure and ground state.", "r²SCAN puts Cu's and Ag's filled d levels too high, so such a compound's gap is typically 0.6 to 1.1 eV too narrow, and can close."], "caution": "Some of these results are doubtful; see the notes after them.", "structure": {"cell": {"a": 10.436, "b": 5.014, "c": 5.116, "beta": 118.37}, "sites": [["Cu", "4c", 0.1335, 0, 0.8728], ["B", "4c", 0.1283, 0.5226, 0.3879], ["Se", "2a", 0, 0.3104, 0], ["S", "2b", 0, 0.7168, 0.5], ["S", "4c", 0.2499, 0.7674, 0.3059]], "relaxed_in": "r²SCAN", "starting_structure": "a calculated one from the Open Quantum Materials Database"}, "values": {"host_band_gap_eV": 2.57, "stable_charges": [0, -1], "transition_levels": [{"charges": "0/-1", "above_valence_band_eV": 0.09, "below_conduction_band_eV": 2.48, "kind": "shallow acceptor"}], "formation_energy_with_fermi_level_at_valence_band_top_eV": {"0": 3.3, "-1": 3.39}, "formation_energy_with_fermi_level_in_mid_gap_eV": 2.1, "growth_for_these_energies": {"favours_the_defect": "most", "chemical_potentials_from_elements_at_0_K_eV": {"N": -2.38, "Se": -0.17}, "in_equilibrium_with": ["the phases into which the crystal would decompose, in its place", "solid BS from our own calculations", "solid CuBS₂ from the Materials Project", "solid Cu₃BSe₄ from Alexandria", "solid BN from the Materials Project"]}}, "ground_state": {"method": "r²SCAN", "program": "our DFT code", "energy_above_hull_meV_per_atom": 21, "magnetic_order": "none"}, "notes_on_the_results": {"notes": ["Aligned by the mean electrostatic potential, HSE06's valence-band top lies 0.67 eV below r²SCAN's, and its conduction-band bottom 0.08 eV above r²SCAN's, whose gap is 1.82 eV with the supercell's settings. Unless it is said below, a deep level stays put while those edges move, so its depth changes by that edge's shift.", "The level (0/−1) is shallow: no deeper state of its hole was found by a search that began in PBEsol, and a hydrogen-like model with a calculated band mass of 0.57 free-electron masses binds it by roughly 0.089 eV.", "At a charge of −1, it has 2 B at 1.48 Å and 2 Cu at 2.08 to 2.11 Å, where Se had 2 B at 2.08 Å and 2 Cu at 2.38 Å, and lies 0.3 Å off the site.", "These energies put the crystal 21 meV per atom above its competing phases of other formulas, which is within the functional's error, so it is taken as level with them, which narrows the chemical potentials' range or fixes them.", "Only the nearest neighbours are listed, so longer bonds may be left out. HSE06 often makes so wide a gap too narrow, by a few tenths of an eV or, in the widest, by over 2 eV, so levels may lie further from one edge or both than is given, and one just inside the true gap may be missed. The edges' error also passes into the formation energies of charged states, and of those with a shallow or localised carrier."]}, "run_times": {"this_property": ["Our DFT code, r²SCAN single point (8 atoms, 75 k-points): 9 s on 4 vCPUs (AMD EPYC).", "Our DFT code, HSE06 single point with band energies (8 atoms, 75 k-points, bands at 3 k-points): 45 s on 16 vCPUs (AMD EPYC).", "Our DFT code, r²SCAN single point with band energies (8 atoms, 180 k-points, bands at 4 k-points): 15 s on 4 vCPUs (AMD EPYC).", "Our DFT code, r²SCAN DFPT Γ-point phonons, permittivity and Born charges with their ground state (8 atoms, 128 k-points, further k-points of its own for the field's response): 28 s on 16 vCPUs (AMD EPYC).", "pydefect, finite-size charge corrections, 7 runs: 2 to 3 s each on 4 vCPUs (AMD EPYC), summing to 19 s.", "Its runs, timed or not, include those on the perfect crystal, and any on an element, but not those behind its hull of competing phases."]}}